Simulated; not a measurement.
{"formula": "In2BiP", "space_group": "I-42d", "property": "relaxed structure and formation energy", "method": {"name": "r²SCAN+rVV10", "program": "our DFT code", "known_error": "On compounds with a large volume per atom in our tests, it missed measured formation enthalpies by 0.06 eV per atom and volumes by 1.7% on average. Its competing phases and elements may have used one too. Put on one zero, their energies agreed within 0.13 meV per atom in nine of ten, but about one magnetic run in fifty ended in another state."}, "notes": ["A learned potential took the relaxation's first steps, and DFT finished it. No distortion of lower symmetry was looked for, except any that an order of spins or orbitals brings, so the crystal may be unstable against one.", "The hull is built from a list of measured and predicted phases of these elements, in the same method. Most of those were relaxed by a learned potential and then loosely by DFT, which in a few left the potential's cell as it was.", "Without spin–orbit coupling, which lowers free atoms of Tl, Pb, Bi and Po, the cohesive energy is too high.", "Our list of phases has no other structure of this formula, so none was compared."], "caution": "Some of these results are doubtful; see the notes after them.", "structure": {"cell": {"a": 6.316, "c": 12.427}, "sites": [["In", "8d", 0.2927, 0.25, 0.125], ["Bi", "4a", 0, 0, 0], ["P", "4b", 0, 0, 0.5]], "relaxed_in": "r²SCAN+rVV10", "before_relaxation": {"source": "a calculated one from the Alexandria database", "space_group": "I-42d", "cell": {"a": 6.412, "c": 12.607}, "sites": [["In", "8d", 0.2936, 0.25, 0.125], ["Bi", "4a", 0, 0, 0], ["P", "4b", 0, 0, 0.5]]}}, "values": {"formation_energy_eV_per_atom": -0.159, "energy_above_hull_meV_per_atom": 37, "cohesive_energy_eV_per_atom": 3.01, "band_gap_eV": 0.0, "states_at_fermi_level_per_eV_per_atom": 0.002, "unenhanced_sommerfeld_coefficient_mJ_per_K2_per_mol_of_atoms": 0.005, "density_g_per_cm3": 6.29, "volume_Å3_per_atom": 30.98, "magnetic_order": "none", "formation_energy_with_spin_orbit_eV_per_atom": -0.148, "band_gap_with_spin_orbit_eV": 0.0, "states_at_fermi_level_with_spin_orbit_per_eV_per_atom": 0.002, "dimensions_of_bonding": 3, "is_polar": false, "nearest_neighbours_Å": {"In–P": 2.57, "In–Bi": 2.89}, "neighbours": {"In": "2 P at 2.57 Å (119° apart) and 2 Bi at 2.89 Å", "Bi": "4 In at 2.89 Å [tetrahedron, angles 107 to 115°]", "P": "4 In at 2.57 Å [PIn₄ tetrahedron]"}, "lowest_mixture_of_other_formulas": [{"formula": "InBi", "space_group": "F-43m", "share_of_atoms": 0.5, "formation_energy_eV_per_atom": -0.04, "structure_is_from": "the Materials Project"}, {"formula": "InP", "space_group": "F-43m", "share_of_atoms": 0.5, "formation_energy_eV_per_atom": -0.353, "structure_is_from": "the Materials Project"}], "energy_above_that_mixture_meV_per_atom": 37}, "notes_on_the_results": {"notes": ["The values with spin–orbit coupling rest on a further run, with no atom moved. All the others leave it out. In our tests on six compounds, our DFT code and VASP differed by 0.01 eV per atom on average in the coupling's effect on the formation energy. The coupling's change in the states at the Fermi level is only rough, above all near a band's edge, since its tetrahedra aren't corrected for the bands' curvature. The states vary steeply with energy near the Fermi level, so their average can be far from the density at that level itself.", "The states at the Fermi level are averaged over about 0.1 eV. The mesh of k-points doesn't resolve so few, so they and the Sommerfeld coefficient are only rough.", "The formation energy is relative to fcc In, rhombohedral Bi and black P (measured enthalpies start from red P or else from white P, which lies higher).", "The InBi in the mixture lies 13 meV per atom below a measured form, which is in space group P4/nmm (COD 9008957).", "No moments survive from a start with parallel spins.", "Any gap is under 0.05 eV, as the valence and conduction bands touch or nearly do. They are at most 0.02 eV apart.", "With spin–orbit coupling any gap is at most 0.05 eV.", "Its bands, in r²SCAN+rVV10, touch or overlap only slightly, and that functional can close a real gap."]}, "run_times": {"relaxation_and_ground_state": ["The learned potential PET-MAD, first guess at the structure, which DFT may not use (8 atoms): 10 s on 4 vCPUs (AMD EPYC).", "Our DFT code, r²SCAN+rVV10 single point, 4 runs (8 atoms): from 10 s (75 k-points, light settings) to 16 s (147 k-points) on 4 vCPUs, summing to 49 s.", "Our DFT code, r²SCAN+rVV10 relaxation (8 atoms, 75 k-points, 4 steps): 13 s on 4 vCPUs (AMD EPYC 9R45).", "Our DFT code, r²SCAN+rVV10 single point with band energies, 4 runs (8 atoms, 5×5×5 k-mesh): from 8 s (bands at 19 k-points) to 11 s (bands at 61 k-points) on 4 vCPUs, summing to 37 s.", "Our DFT code, r²SCAN+rVV10 single point with band energies (8 atoms, 5×5×5 k-mesh, bands at 302 k-points): 3 s on one H100 GPU.", "Our DFT code, r²SCAN+rVV10 single point with density of states (8 atoms, 75 k-points, 600-point k-mesh for the density of states): 36 s on 4 vCPUs (Intel Xeon 6975P-C).", "Our DFT code, r²SCAN+rVV10+SOC single point with density of states (8 atoms, 75 k-points, 600-point k-mesh for the density of states): 2.0 min on 4 vCPUs (Intel Xeon 6975P-C).", "Our DFT code, r²SCAN+rVV10+SOC single point with band energies, 2 runs (8 atoms, 75 k-points): 18 s (bands at 11 k-points) and 66 s (with a search for the band edges over many further k-points) on 4 vCPUs (AMD EPYC 9R45).", "Together these used 23 vCPU-minutes and 3 s of an H100."]}}